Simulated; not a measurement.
{"formula": "SrGeP", "space_group": "P4/nmm", "property": "relaxed structure and formation energy", "method": {"name": "r²SCAN+rVV10", "program": "dft"}, "notes": ["A learned potential took the relaxation's first steps, and DFT finished it. No distortion of lower symmetry was looked for, except any that an order of spins or orbitals brings, so the crystal may be unstable against one.", "The hull is built from a list of measured and predicted phases of these elements, in the same method. Most of those were relaxed by a learned potential and then loosely by DFT, which in a few left the potential's cell as it was.", "The states at the Fermi level are averaged over about 0.1 eV.", "Our list of phases has no other structure of this formula, so none was compared."], "structure": {"origin_choice": 2, "cell": {"a": 4.293, "c": 8.438}, "sites": [["Sr", "2c", 0.25, 0.25, 0.1846], ["Ge", "2c", 0.25, 0.25, 0.5548], ["P", "2c", 0.25, 0.25, 0.8198]], "relaxed_in": "r²SCAN+rVV10", "before_relaxation": {"source": "a calculated one from the Alexandria database", "space_group": "P4/nmm", "origin_choice": 2, "cell": {"a": 4.322, "c": 8.528}, "sites": [["Sr", "2c", 0.25, 0.25, 0.1833], ["Ge", "2c", 0.25, 0.25, 0.5552], ["P", "2c", 0.25, 0.25, 0.8205]]}}, "values": {"formation_energy_eV_per_atom": -0.774, "energy_above_hull_meV_per_atom": 99, "cohesive_energy_eV_per_atom": 3.96, "band_gap_eV": 0.0, "states_at_fermi_level_per_eV_per_atom": 0.3, "unenhanced_sommerfeld_coefficient_mJ_per_K2_per_mol_of_atoms": 0.71, "density_g_per_cm3": 4.08, "volume_Å3_per_atom": 25.92, "magnetic_order": "none", "dimensions_of_bonding": 3, "is_polar": false, "nearest_neighbours_Å": {"Ge–P": 2.24, "Sr–P": 3.04}, "neighbours": {"Sr": "5 P (4 at 3.04 and 1 at 3.08 Å) [SrP₅ square pyramid]", "Ge": "1 P at 2.24 Å", "P": "1 Ge at 2.24 Å and 5 Sr (4 at 3.04 and 1 at 3.08 Å) [PGeSr₅ octahedron]"}, "shortest_distances_of_other_pairs_Å": {"Sr–Ge": 3.12, "Ge–Ge": 3.17}, "lowest_mixture_of_other_formulas": [{"formula": "Sr4GeP4", "space_group": "P-43n", "share_of_atoms": 0.75, "formation_energy_eV_per_atom": -1.164, "structure_is_from": "the Materials Project"}, {"formula": "Ge", "share_of_atoms": 0.25}], "energy_above_that_mixture_meV_per_atom": 99}, "notes_on_the_results": {"notes": ["Through its 5 P, Sr shares edges with 8 Sr, and corners with 4 Sr (Sr–P–Sr 179°). That count leaves out Ge.", "The strongest bonds, judged by their lengths, form a three-dimensional network only if contacts that aren't among the listed neighbours are counted too, of which the shortest is Sr–Ge at 3.12 Å.", "The formation energy is relative to fcc Sr (ferromagnetic in r²SCAN+rVV10, unlike the real metal; the moments lower that metal by about 8 meV per Sr atom), diamond Ge and black P (measured enthalpies usually start from red P or else from white P, which lies higher).", "The relaxed crystal is itself among the listed phases, one built by analogy with a form of SrSnP.", "No moments survive from a start with parallel spins."], "on_the_method": {"known_error": "On compounds with a large volume per atom in our tests, it missed measured formation enthalpies by 0.06 eV per atom and volumes by 1.7% on average. Its competing phases and elements may have used any of our builds. Put on one zero, their energies agreed within 0.13 meV per atom in nine of ten, but about one magnetic run in fifty ended in another state."}}, "run_times": {"relaxation_and_ground_state": ["The learned potential PET-MAD, first guess at the structure, which DFT may not use (6 atoms): 13 s on 4 vCPUs (AMD EPYC).", "r²SCAN+rVV10 single point, 4 runs (6 atoms): from 5 s (192 k-points, light settings) to 11 s (512 k-points) on 4 vCPUs (AMD EPYC), summing to 34 s.", "r²SCAN+rVV10 relaxation (6 atoms, 216 k-points, 5 steps): 9 s on 4 vCPUs (Intel Xeon).", "r²SCAN+rVV10 single point with band energies (6 atoms, 294 k-points, bands at 148 k-points): 7 s on 16 vCPUs (AMD EPYC).", "Together these used 5.6 vCPU-minutes."]}}